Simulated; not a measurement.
{"formula": "Li2Mg6Pd", "space_group": "P-3m1", "property": "orbital make-up of the electronic states", "method": {"name": "r²SCAN, with Löwdin's projections of the states", "program": "our DFT code", "known_error": "In our tests on 61 crystals, our DFT code and VASP agreed within 0.05 eV on a centre and 1 point on a share nine times in ten, but another choice of orbitals often changes a share by 10 to 60% of itself, and typically moves a centre by 0.1 eV, or by 0.3 for an early metal's d and 0.7 for a metal's p."}, "notes": ["Our DFT code projects the states on free atoms' orbitals, made orthogonal by Löwdin's method, and our own script averages over energy, so counts and shares are approximate.", "A shell's centre is the mean energy of the middle 80% of its filled states, over all its element's atoms, and its marks are the means around their 10% and 90% points. Its count includes its share of the bonds, so a formally empty shell has one too.", "Energies are from the Fermi level, and states are counted down to −12 eV. A shell may have gaps between its marks, so its centre is a mean and needn't be a level. Weight in a distant band can pull a mark far out, and the centre too.", "Densities of states are of both spins, and are converged to about 5%, except beside narrow peaks and in dips. Those at the Fermi level are averaged over about 0.1 eV, so beside a steep edge they take in its tail."], "caution": "Some of these results are doubtful; see the notes after them.", "values": {"filled_shells": {"Pd 4d": {"electrons_per_atom": 9.7, "centre_eV": -2.98, "lower_mark_eV": -3.5, "upper_mark_eV": -2.3}}, "states_at_the_fermi_level_per_eV_per_atom": 0.32, "mean_states_per_eV_per_atom_in_ranges_from_the_fermi_level": {"−1.5 to 0 eV": 0.37, "−0.3 to 0 eV": 0.35, "0 to 0.3 eV": 0.3, "0 to 1.5 eV": 0.28}, "shares_at_the_fermi_level_percent": {"Pd 4d": 4, "the rest": 96}, "states_at_the_fermi_level_per_eV_per_atom_of_its_element": {"Pd 4d": 0.1}}, "structure": {"cell": {"a": 4.755, "c": 8.86}, "sites": [["Li", "2d", "1/3", "2/3", 0.2172], ["Mg", "2c", 0, 0, 0.3069], ["Mg", "2d", "1/3", "2/3", 0.5516], ["Mg", "2d", "1/3", "2/3", 0.9059], ["Pd", "1a", 0, 0, 0]], "relaxed_in": "r²SCAN", "starting_structure": "a calculated one from the Alexandria database"}, "ground_state": {"method": "r²SCAN", "program": "our DFT code", "energy_above_hull_meV_per_atom": 20, "magnetic_order": "none"}, "notes_on_the_results": {"notes": ["Within 1.5 eV of the Fermi level the density of states, per eV and atom and averaged over about 0.1 eV, is highest (0.41) at −0.80 eV. Within 1.5 eV of the Fermi level it is lowest (0.24) at +1.15 eV.", "The rest of the states lies in shells that aren't named, such as most elements' outer s, or in no orbital, as between the atoms. At the Fermi level it is so large that the named shells are a poor description. Most metals' empty p shells aren't projected on, so their neighbours' counts and shares take in part of that weight."]}, "run_times": {"this_property": ["Our DFT code, r²SCAN single point with density of states (9 atoms, 324 k-points, 2,048-point k-mesh for the density of states): 12 s on 16 vCPUs (Intel Xeon)."]}}